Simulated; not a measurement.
{"formula": "HfNb2Mo2", "space_group": "Cmcm", "property": "Bader charges", "method": {"name": "r²SCAN, with Bader's analysis of the density", "program": "our DFT code", "known_error": "In our tests on over 100 crystals, our DFT code's and VASP's mean charges of an element differed by 0.01 e in the median, and by about 0.3 e at most, in perchlorates, where our DFT code's match a calculation with all the electrons."}, "notes": ["Sites are numbered by element in the order of the structure's list, and are given only where an element's atoms differ by 0.05 e or more.", "A Bader charge is not an oxidation state: in a salt it's usually smaller, and in an alloy it also counts how the atoms share the space.", "Our own script averages the atoms' charges, and gives any maximum of the density on a bond between two like atoms of a non-metal or metalloid to those atoms.", "Electrons between the atoms, as in an electride, count as an atom's unless the density has a maximum there.", "The values leave out spin–orbit coupling."], "values": {"mean_charges_e": {"Hf": 1.04, "Nb": 0.29, "Mo": -0.82}, "charges_of_unlike_sites_e": {"Nb1": 0.05, "Nb2": 0.54, "Mo1": -0.93, "Mo2": -0.7}, "mean_basin_volumes_Å3": {"Hf": 14.9, "Nb": 16.8, "Mo": 19.8}}, "structure": {"cell": {"a": 3.278, "b": 22.863, "c": 4.697}, "sites": [["Hf", "4c", 0, 0.1471, 0.25], ["Nb", "4c", 0, 0.7577, 0.25], ["Nb", "4c", 0, 0.9509, 0.25], ["Mo", "4c", 0, 0.3513, 0.25], ["Mo", "4c", 0, 0.5459, 0.25]], "relaxed_in": "r²SCAN", "starting_structure": "a calculated one from the Alexandria database"}, "ground_state": {"method": "r²SCAN", "program": "our DFT code", "energy_above_hull_meV_per_atom": 65, "magnetic_order": "none"}, "run_times": {"this_property": ["Our DFT code, r²SCAN single point with Bader charges (10 atoms, 540 k-points): 42 s on 4 vCPUs (AMD EPYC)."]}}